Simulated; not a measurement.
{"material": "amorphous SiO₂/largely crystalline HfO₂ with an oxide layer of 50% Nb and 50% Zr, at 10.9×10¹⁴ cations/cm²", "family": "thinner and thicker dipole layers between amorphous silica and largely crystalline hafnia", "design": {"dopant": "Zr", "codopant": "Nb", "share": 50, "cations": 12}, "added_cations_1e14_per_cm2": {"Nb": 5.44, "Zr": 5.44}, "method": "Learned potentials made this structure. NEP89 quenched the two films, and PET-MAD relaxed them, and then, with every mass set to 25 u, melted the middle of the stack at 5000 K, held it at 3200 K for 4.5 ps, cooled it to 1400 K in 9 ps and then to 100 K, and relaxed it. r²SCAN at 500 eV (PAW, Γ point, dipole correction) then relaxed it for up to 12 steps, towards 0.12 eV/Å. Atoms tagged 0 stayed where the potentials put them, and those tagged 2 moved as one body. The undoped stacks' and crystalline oxides' values were calculated beforehand in the DFT code, with the same PAW files. A threshold shift is the vacuum step of a blank, which is the same stack with a layer of HfO₂, less this stack's. The blank's layer has as many cations as this one. What HSE06 adds to the blank is taken from a blank with eight. No cell was tested for whether bonds still join the silica to the hafnia.", "check_against_measurements": "At this dose the method failed its check. With La, Al and Y, mean shifts from the blank were 0.37 V off, where predicting no shift gives 0.29, though the three came out in the measured order. From the stack with no layer, which wasn't the check's zero, they were 0.20 V off. The measured values were interpolated or scaled from other doses, and the other elements and quantities are unchecked at this one. No measured shift was compared for Nb. No measured shift was compared for Zr.", "limits": "There is no silicon channel, gate metal or fixed charge, and the layer was put at the interface by hand. The potentials have no explicit long-range electrostatics. PET-MAD's energies favour large dipoles more than r²SCAN's do, so it probably exaggerates differences between layers. The slab's free faces can set its gap. The melt's height is fixed by an assumed volume for each oxide, which the added thickness mostly repeats.", "note": "This is one small glass. Its step scatters from glass to glass by 0.6 to 1.2 V, depending on the layer, so only the mean of many is a prediction. A state's shares are as the DFT code divides it among the atoms, and another division would give other shares.", "zero_of_the_shifts": "The blank only adds HfO₂ to HfO₂, which should shift nothing, yet its vacuum step lies 0.41 ± 0.05 V from that of the stack with no layer, for an unknown cause. So the zero of these shifts is unsure by about that much, and those from the blank were mostly more negative than the measured ones. This layer's mean shift is negative from the blank and positive from the stack with no layer, so the calculation doesn't show which way it moves a threshold.", "threshold_shift_of_all_cells_V": {"mean": -0.252, "standard_error": 0.07, "cells": 127, "mean_from_the_stack_with_no_layer": 0.148}, "r2SCAN": {"vacuum_step_hafnia_less_silica_eV": -1.015, "slab_gap_eV": 2.967, "highest_filled_state_shares": {"O": 0.96, "Si": 0.0, "Hf": 0.04, "Zr": 0.0, "Nb": 0.0}, "lowest_empty_state_shares": {"O": 0.33, "Si": 0.0, "Hf": 0.01, "Zr": 0.03, "Nb": 0.64}, "threshold_shift_V": -0.221, "largest_force_left_eV_per_angstrom": 0.099, "dopants": {"Nb": {"effective_coordination_number": 4.79, "oxygen_bond_angstrom": 1.926, "share_of_its_oxygens_on_Si": 0.05, "share_of_its_oxygens_on_Hf": 0.32}, "Zr": {"effective_coordination_number": 5.52, "oxygen_bond_angstrom": 2.09, "share_of_its_oxygens_on_Si": 0.12, "share_of_its_oxygens_on_Hf": 0.46}}, "Si_O_Si_bridges": 46, "oxygens_on_one_Si": 4, "O_O_bonds": 0}, "structure_from_the_learned_potentials": {"cell_angstrom": [10.5, 10.5, 31.0], "elements": "O Si O O Si Si O O O O O Si O Si O Si O O Si O O O O Si Si O Si O Si O Si O O O Si Si O O Si O O O Si O Si O Si Si Si O O O Si Si O O O Si O O O O O O O Si O O O O O O O O O Hf Hf O O O O O O O O Hf O O O O O O O Hf O O O O O O Hf Hf O O O O Hf O Hf Hf O O O Hf Hf O O O O Hf O O O Hf O Hf O O O Hf Hf Hf O Hf O Hf O Hf Hf Hf Hf O O Hf O O Zr Nb O O Nb O Zr O Nb O Zr O O O Zr O O Zr O O O O O O O O O O Nb O O O Zr O O Nb Nb", "tags": "100000110010011000101101101111001010101110010001001100001110001000001010212211122222122112221212211112211111122111121221112122222222221111221111111111111111111111111111111111111111111", "positions_angstrom": [[8.43, 9.389, 9.651], [5.124, 1.172, 6.242], [5.323, 3.706, 8.58], [8.865, 1.651, 5.944], [7.66, 2.62, 6.463], [10.136, 1.412, 6.915], [7.605, 1.552, 12.439], [3.419, 0.337, 10.632], [8.237, 4.099, 6.211], [4.528, 6.225, 8.586], [2.165, 8.051, 11.875], [8.641, 9.618, 8.071], [7.549, 8.554, 5.22], [3.423, 1.064, 12.1], [2.987, 2.625, 11.962], [0.167, 6.698, 8.606], [8.772, 8.165, 7.369], [3.753, 8.69, 9.047], [2.772, 9.948, 9.434], [9.89, 0.076, 7.793], [9.824, 4.365, 10.118], [4.978, 1.103, 12.581], [0.75, 8.021, 7.809], [9.089, 7.591, 12.64], [0.839, 8.35, 10.984], [2.434, 0.303, 8.105], [7.242, 8.753, 10.567], [7.85, 7.729, 11.63], [2.258, 3.628, 10.933], [3.301, 4.421, 10.003], [5.025, 7.752, 8.63], [9.002, 6.321, 5.401], [6.131, 1.841, 10.304], [10.246, 2.674, 7.943], [9.121, 2.032, 12.182], [6.013, 2.256, 8.776], [1.471, 3.34, 15.238], [3.163, 4.462, 7.182], [10.285, 2.867, 9.576], [1.257, 4.582, 11.841], [6.486, 9.934, 11.332], [3.552, 1.296, 5.861], [1.809, 5.321, 6.88], [5.825, 4.342, 16.422], [9.44, 5.14, 6.429], [1.423, 5.681, 8.433], [2.34, 0.419, 6.495], [10.121, 4.736, 11.696], [8.935, 7.883, 5.761], [7.305, 10.165, 7.347], [1.294, 9.515, 9.99], [9.479, 1.835, 10.576], [4.047, 4.688, 8.574], [1.264, 8.144, 6.26], [5.156, 1.198, 7.879], [0.493, 4.634, 6.16], [6.214, 7.906, 9.685], [6.303, 0.994, 11.674], [10.267, 8.67, 12.195], [9.471, 5.82, 7.907], [0.996, 1.225, 6.09], [10.416, 8.448, 5.357], [9.672, 6.096, 12.417], [2.024, 6.709, 6.014], [6.22, 2.295, 5.751], [6.49, 9.203, 6.299], [7.465, 2.416, 8.068], [5.609, 8.139, 7.154], [0.082, 7.168, 10.141], [2.268, 9.375, 5.973], [1.351, 2.714, 9.948], [5.518, 10.246, 5.564], [4.493, 4.984, 25.73], [8.554, 5.264, 21.38], [6.977, 10.233, 23.963], [8.452, 3.233, 25.349], [6.935, 5.18, 20.209], [1.798, 6.64, 20.804], [5.83, 7.158, 15.647], [1.728, 3.23, 23.964], [4.495, 8.482, 25.727], [6.974, 3.234, 23.967], [9.7, 3.242, 23.762], [4.496, 1.483, 25.727], [7.82, 4.616, 18.513], [5.862, 4.984, 24.257], [4.453, 10.235, 23.77], [6.083, 9.834, 15.73], [1.826, 4.408, 19.324], [1.728, 6.73, 23.966], [2.053, 1.478, 25.777], [9.747, 1.485, 25.716], [9.96, 6.552, 19.27], [0.614, 4.98, 24.249], [9.313, 3.609, 12.531], [7.307, 8.484, 25.778], [2.052, 4.978, 25.779], [0.529, 1.69, 22.153], [9.14, 8.433, 20.913], [5.504, 1.5, 22.137], [1.57, 3.183, 20.976], [0.617, 8.479, 24.247], [4.449, 6.735, 23.772], [4.257, 6.724, 19.848], [5.889, 9.801, 21.377], [1.593, 1.753, 18.829], [9.092, 3.202, 21.733], [3.985, 8.399, 21.844], [6.938, 0.954, 20.625], [0.618, 1.479, 24.246], [7.308, 1.482, 25.777], [0.579, 8.397, 22.263], [3.353, 5.344, 14.887], [10.335, 10.157, 21.488], [4.758, 3.315, 21.527], [2.053, 8.481, 25.778], [3.23, 1.975, 21.163], [6.976, 6.733, 23.967], [1.73, 10.23, 23.961], [8.777, 8.411, 18.947], [3.14, 10.096, 16.986], [3.645, 4.835, 17.647], [9.746, 4.985, 25.723], [10.271, 6.67, 21.373], [9.748, 8.482, 25.718], [8.453, 6.731, 25.35], [4.448, 3.238, 23.772], [9.7, 6.734, 23.762], [7.306, 4.983, 25.78], [3.198, 3.229, 25.356], [8.454, 10.231, 25.347], [5.865, 1.482, 24.256], [9.703, 10.234, 23.762], [3.2, 10.229, 25.353], [0.217, 1.114, 16.489], [5.464, 8.507, 19.905], [7.148, 3.112, 21.029], [3.59, 6.458, 21.776], [3.2, 6.729, 25.356], [5.866, 8.483, 24.255], [3.826, 10.448, 21.668], [5.553, 5.222, 21.983], [3.068, 4.445, 21.732], [2.04, 10.122, 18.929], [1.826, 10.225, 20.963], [5.63, 1.356, 18.969], [7.546, 8.234, 15.759], [1.964, 8.608, 13.735], [7.268, 9.739, 19.423], [8.595, 7.934, 14.125], [5.272, 3.019, 17.771], [10.094, 1.311, 13.252], [2.43, 6.455, 18.794], [7.032, 7.158, 19.683], [4.36, 8.961, 16.31], [1.268, 6.933, 14.262], [1.97, 3.408, 17.58], [1.636, 8.244, 18.534], [8.056, 1.417, 18.67], [0.873, 9.644, 14.772], [9.967, 1.658, 18.332], [3.633, 8.594, 14.517], [9.769, 5.256, 15.459], [9.412, 5.335, 17.663], [3.693, 2.329, 17.193], [2.464, 0.362, 13.214], [8.471, 7.165, 17.187], [10.352, 3.513, 17.542], [0.402, 4.675, 22.072], [10.112, 2.945, 20.094], [5.565, 9.057, 17.912], [10.273, 10.187, 19.306], [8.666, 1.027, 21.553], [3.705, 7.304, 17.1], [1.053, 5.246, 15.185], [6.395, 1.851, 16.659], [8.317, 9.678, 17.101], [5.237, 3.905, 19.562], [0.916, 1.195, 14.68], [3.902, 9.902, 19.677], [1.293, 5.63, 17.006], [4.562, 5.721, 16.145], [6.744, 0.258, 17.587]]}, "structure_after_r2SCAN": {"cell_angstrom": [10.5, 10.5, 31.0], "elements": "O Si O O Si Si O O O O O Si O Si O Si O O Si O O O O Si Si O Si O Si O Si O O O Si Si O O Si O O O Si O Si O Si Si Si O O O Si Si O O O Si O O O O O O O Si O O O O O O O O O Hf Hf O O O O O O O O Hf O O O O O O O Hf O O O O O O Hf Hf O O O O Hf O Hf Hf O O O Hf Hf O O O O Hf O O O Hf O Hf O O O Hf Hf Hf O Hf O Hf O Hf Hf Hf Hf O O Hf O O Zr Nb O O Nb O Zr O Nb O Zr O O O Zr O O Zr O O O O O O O O O O Nb O O O Zr O O Nb Nb", "tags": "100000110010011000101101101111001010101110010001001100001110001000001010212211122222122112221212211112211111122111121221112122222222221111221111111111111111111111111111111111111111111", "positions_angstrom": [[8.438, 9.365, 9.648], [5.124, 1.172, 6.242], [5.323, 3.706, 8.58], [8.865, 1.651, 5.944], [7.66, 2.62, 6.463], [10.136, 1.412, 6.915], [7.771, 1.388, 12.398], [3.536, 0.356, 10.592], [8.237, 4.099, 6.211], [4.528, 6.225, 8.586], [2.19, 7.767, 11.782], [8.641, 9.618, 8.071], [7.549, 8.554, 5.22], [3.582, 1.051, 12.078], [3.073, 2.586, 11.933], [0.167, 6.698, 8.606], [8.772, 8.165, 7.369], [3.753, 8.69, 9.047], [2.816, 9.967, 9.442], [9.89, 0.076, 7.793], [9.864, 4.241, 10.119], [5.126, 1.165, 12.561], [0.75, 8.021, 7.809], [9.15, 7.453, 12.546], [0.874, 8.297, 10.98], [2.434, 0.303, 8.105], [7.255, 8.71, 10.558], [7.852, 7.691, 11.634], [2.327, 3.565, 10.908], [3.328, 4.432, 10.009], [5.025, 7.752, 8.63], [9.002, 6.321, 5.401], [6.225, 1.825, 10.29], [10.246, 2.674, 7.943], [9.308, 1.826, 12.185], [6.013, 2.256, 8.776], [1.852, 2.613, 15.101], [3.163, 4.462, 7.182], [10.363, 2.773, 9.572], [1.317, 4.471, 11.84], [6.468, 9.89, 11.286], [3.552, 1.296, 5.861], [1.809, 5.321, 6.88], [6.191, 3.488, 16.193], [9.44, 5.14, 6.429], [1.423, 5.681, 8.433], [2.34, 0.419, 6.495], [10.18, 4.574, 11.692], [8.935, 7.883, 5.761], [7.305, 10.165, 7.347], [1.377, 9.514, 10.076], [9.644, 1.681, 10.564], [4.047, 4.688, 8.574], [1.264, 8.144, 6.26], [5.156, 1.198, 7.879], [0.493, 4.634, 6.16], [6.228, 7.866, 9.672], [6.425, 0.954, 11.644], [10.277, 8.574, 12.143], [9.471, 5.82, 7.907], [0.996, 1.225, 6.09], [10.416, 8.448, 5.357], [9.678, 5.954, 12.28], [2.024, 6.709, 6.014], [6.22, 2.295, 5.751], [6.49, 9.203, 6.299], [7.465, 2.416, 8.068], [5.609, 8.139, 7.154], [0.068, 7.171, 10.115], [2.268, 9.375, 5.973], [1.449, 2.668, 9.884], [5.518, 10.246, 5.564], [5.008, 4.016, 25.566], [9.021, 4.324, 21.237], [7.492, 9.264, 23.798], [8.967, 2.265, 25.185], [7.393, 4.267, 20.076], [2.272, 5.675, 20.653], [6.167, 6.328, 15.447], [2.243, 2.262, 23.8], [5.01, 7.514, 25.563], [7.49, 2.266, 23.803], [10.215, 2.273, 23.598], [5.011, 0.514, 25.563], [8.199, 3.757, 18.326], [6.378, 4.016, 24.093], [4.968, 9.267, 23.606], [6.437, 9.058, 15.62], [2.281, 3.479, 19.13], [2.243, 5.761, 23.802], [2.568, 0.509, 25.613], [10.262, 0.517, 25.552], [10.411, 5.64, 19.139], [1.129, 4.012, 24.085], [9.478, 3.403, 12.55], [7.822, 7.516, 25.614], [2.567, 4.009, 25.615], [1.026, 0.742, 21.982], [9.608, 7.521, 20.786], [6.009, 0.547, 21.987], [2.066, 2.208, 20.77], [1.132, 7.511, 24.082], [4.964, 5.767, 23.607], [4.714, 5.778, 19.674], [6.355, 8.855, 21.21], [2.043, 0.896, 18.842], [9.558, 2.282, 21.605], [4.463, 7.433, 21.682], [7.428, 0.029, 20.481], [1.133, 0.511, 24.082], [7.823, 0.514, 25.613], [1.067, 7.433, 22.102], [3.648, 4.602, 14.683], [10.826, 9.211, 21.365], [5.239, 2.349, 21.367], [2.568, 7.513, 25.613], [3.736, 1.007, 20.996], [7.492, 5.764, 23.803], [2.245, 9.262, 23.796], [9.271, 7.573, 18.836], [3.594, 9.205, 16.915], [4.048, 3.927, 17.412], [10.261, 4.017, 25.559], [10.746, 5.714, 21.22], [10.263, 7.513, 25.554], [8.968, 5.763, 25.186], [4.963, 2.27, 23.608], [10.215, 5.766, 23.597], [7.821, 4.014, 25.616], [3.713, 2.261, 25.192], [8.969, 9.263, 25.183], [6.38, 0.514, 24.091], [10.218, 9.265, 23.597], [3.715, 9.261, 25.189], [1.024, 0.458, 16.506], [5.927, 7.564, 19.726], [7.611, 2.179, 20.866], [4.075, 5.495, 21.61], [3.715, 5.761, 25.192], [6.381, 7.515, 24.091], [4.321, 9.485, 21.517], [6.028, 4.266, 21.819], [3.545, 3.477, 21.559], [2.505, 9.215, 18.795], [2.306, 9.266, 20.826], [6.057, 0.439, 18.818], [7.858, 7.448, 15.759], [2.258, 7.887, 13.694], [7.727, 8.837, 19.261], [8.834, 7.595, 14.093], [5.664, 2.193, 17.596], [10.271, 1.042, 13.213], [2.864, 5.534, 18.652], [7.492, 6.24, 19.614], [4.768, 8.09, 16.162], [1.554, 6.27, 14.21], [2.333, 2.454, 17.382], [2.067, 7.343, 18.407], [8.503, 0.553, 18.55], [1.204, 9.068, 14.552], [10.421, 0.798, 18.269], [3.982, 7.951, 14.347], [10.161, 4.482, 15.335], [9.802, 4.491, 17.521], [4.111, 1.418, 17.076], [2.726, 0.257, 13.186], [8.89, 6.363, 17.109], [10.72, 2.671, 17.441], [0.874, 3.72, 21.906], [10.543, 2.036, 19.954], [6.093, 8.069, 17.706], [10.72, 9.291, 19.16], [9.142, 0.086, 21.42], [4.105, 6.421, 16.932], [1.45, 4.514, 15.068], [6.85, 1.044, 16.525], [8.75, 8.917, 16.963], [5.676, 3.007, 19.389], [1.218, 0.651, 14.524], [4.37, 8.958, 19.509], [1.684, 4.802, 16.882], [4.931, 4.864, 15.92], [7.154, -0.552, 17.458]]}, "run_times": ["melt and quench of 2 cells with the learned potential PET-MAD, 64 runs (183 atoms): 2,606 to 5,944 s each on 4 vCPUs (AMD EPYC, Intel Xeon).", "r²SCAN relaxation, 127 runs (183 atoms): 111 to 763 s each on 16 vCPUs (AMD EPYC, Intel Xeon).", "HSE06 single point, 4 runs (183 atoms): 611 to 882 s each on 16 vCPUs (AMD EPYC, Intel Xeon)."]}